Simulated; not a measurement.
{"formula": "Sr4Fe3IrSi4", "space_group": "Pm", "property": "Bader charges", "method": {"name": "r²SCAN+rVV10, with Bader's analysis of the density", "program": "our DFT code", "known_error": "In our tests on over 100 crystals, our DFT code's and VASP's mean charges of an element differed by 0.01 e in the median, and by about 0.3 e at most, in perchlorates, where our DFT code's match a calculation with all the electrons."}, "notes": ["Sites are numbered by element in the order of the structure's list, and are given only where an element's atoms differ by 0.05 e or more.", "A Bader charge is not an oxidation state: in a salt it's usually smaller, and in an alloy it also counts how the atoms share the space.", "Our own script averages the atoms' charges, and gives any maximum of the density on a bond between two like atoms of a non-metal or metalloid to those atoms.", "Electrons between the atoms, as in an electride, count as an atom's unless the density has a maximum there.", "The values leave out spin–orbit coupling.", "The remaining notes are on the crystal's structure and ground state.", "r²SCAN puts the magnetic metals Cr, Fe and Co too low in energy beside many of their compounds, so one that has been made can seem unstable, most of all where that element is among its competing phases.", "r²SCAN+rVV10 can give a metal moments that are too large, or that the real one lacks, and can choose the wrong order."], "structure": {"cell": {"a": 3.961, "b": 3.993, "c": 18.016, "beta": 90.45}, "sites": [["Sr", "1a", 0, 0, 0], ["Sr", "1a", 0.0204, 0, 0.5006], ["Sr", "1b", 0.494, 0.5, 0.8069], ["Sr", "1b", 0.5102, 0.5, 0.3053], ["Fe", "1a", 0.484, 0, 0.6525], ["Fe", "1a", 0.505, 0, 0.1502], ["Fe", "1b", 0.0308, 0.5, 0.6552], ["Ir", "1b", 0.0055, 0.5, 0.1523], ["Si", "1a", 0.0075, 0, 0.2231], ["Si", "1a", 0.9863, 0, 0.7263], ["Si", "1b", 0.5031, 0.5, 0.0801], ["Si", "1b", 0.5292, 0.5, 0.5818]], "relaxed_in": "r²SCAN+rVV10", "starting_structure": "a calculated one, made by putting other elements into a structure from the Materials Project or the Crystallography Open Database and relaxing it with the learned potential PET-OMat"}, "values": {"mean_charges_e": {"Sr": 1.2, "Fe": 0.06, "Ir": -1.97, "Si": -0.75}, "charges_of_unlike_sites_e": {"Fe1": 0.02, "Fe2": 0.16, "Fe3": 0.01, "Si1": -0.24, "Si2": -1.19, "Si3": -0.35, "Si4": -1.23}, "mean_basin_volumes_Å3": {"Sr": 25.3, "Fe": 13.9, "Ir": 24.4, "Si": 29.5}}, "ground_state": {"method": "r²SCAN+rVV10", "program": "our DFT code", "energy_above_hull_meV_per_atom": 114, "magnetic_order": "antiferromagnetic"}, "notes_on_the_results": {"notes": ["The remaining notes are on the crystal's structure and ground state.", "The crystal's relaxation began in space group P-4m2 with 12 atoms in the primitive cell, and didn't keep that symmetry."]}, "run_times": {"this_property": ["Our DFT code, r²SCAN+rVV10 single point with Bader charges (24 atoms, 160 k-points, spin-polarised): 3.1 min on 16 vCPUs (AMD EPYC)."]}}